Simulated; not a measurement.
{"formula": "Sr2Ir(OH)8", "space_group": "P2_1/c", "property": "refractive index and optical absorption", "method": {"name": "r²SCAN by independent particles, moved to HSE06's gap, without excitons, local fields, phonons or spin–orbit coupling", "program": "dft", "known_error": "We have no test on magnets, and in our tests on 54 other crystals with direct gaps over 1.2 eV, it missed the refractive index measured below the gap by 3% on average."}, "notes": ["Spin–orbit coupling, which is left out, may change the gap and this spectrum.", "The onsets share the error of HSE06's gap. In our one test on a magnet of a 4d or 5d metal HSE06's gap was about 2 eV wider than the measured one, and in 44 magnetic insulators of 3d metals it missed by 0.7 eV on average.", "Coordinates of k are in the reciprocal axes of the conventional cell.", "The remaining notes are on the crystal's structure and ground state.", "The magnetic orders were compared without spin–orbit coupling, which is strong on Ir, and can change which is lowest.", "r²SCAN can choose the wrong magnetic order, or give one to a crystal that really has none."], "caution": "Some of these results are doubtful; see the notes after them.", "structure": {"cell": {"a": 5.966, "b": 11.012, "c": 5.955, "beta": 112.73}, "sites": [["Sr", "4e", 0.2768, 0.1263, 0.6065], ["Ir", "2a", 0, 0, 0], ["O", "4e", 0.0224, 0.1695, 0.8758], ["O", "4e", 0.1144, 0.5629, 0.2495], ["O", "4e", 0.3485, 0.0272, 0.2324], ["O", "4e", 0.4388, 0.7299, 0.4715], ["H", "4e", 0.1393, 0.695, 0.734], ["H", "4e", 0.2395, 0.6259, 0.3346], ["H", "4e", 0.3611, 0.7406, 0.0761], ["H", "4e", 0.411, 0.0912, 0.1607]], "relaxed_in": "r²SCAN", "starting_structure": "a measured one from the Crystallography Open Database"}, "values": {"refractive_index_at_long_wavelengths": 1.77, "electronic_permittivity": 3.14, "refractive_index_at_589_nm": 1.87, "refractive_index_at_589_nm_by_polarisation": {"nearly perpendicular to the ab plane": 1.81, "along b": 1.84, "at 6° from a": 1.96}, "birefringence_at_long_wavelengths": 0.035, "birefringence_at_589_nm": 0.147, "abbe_number": null, "onset_of_direct_absorption_at_1_per_μm_eV": 2.16, "onset_above_band_gap_eV": 0.02, "onset_of_direct_absorption_at_10_per_μm_eV": 4.28, "direct_absorption_at_589_nm_per_μm": 0, "efficiency_of_an_ideal_solar_cell_0.5_μm_thick_by_direct_absorption_percent": 7.0}, "ground_state": {"method": "r²SCAN", "program": "dft", "energy_above_hull_meV_per_atom": 0, "magnetic_order": "ferromagnetic", "kind_of_order_is_decided_in_this_method": false}, "notes_on_the_results": {"notes": ["Every transition is moved up by 1.39 eV, which makes the least direct gap 2.16 eV, as in HSE06. The band gap in HSE06 is 2.14 eV, and without phonons nothing is absorbed between the two.", "The transition across r²SCAN's least direct gap, at a point near k = (0.02, 0, −0.4), is weak: its Kane energy 2|p|²/m is 0.01 eV, as a mean over polarisations. That is summed over the 2 transitions within about 0.03 eV of the lowest. No transition at that point up to 3.0 eV higher has a mean Kane energy of 1 eV.", "Some polarisation reaches 1 per μm at 2.16 eV, and at 2.24 eV all of them do, a spread of 0.08 eV. The first polarisation lies along b and the last perpendicular to the ab plane, 90° apart.", "Up to 9 eV, the mean ε₂, smoothed, has peaks of 1.4 at 4.9 eV, 0.39 at 5.9 eV and 3.8 at 8.4 eV.", "The mean index doesn't rise from 656 nm to 486, where it is 1.82 and 1.78, so it has no Abbe number.", "Sunlight (AM1.5G) offers 11.7 mA/cm² above the band gap of 2.14 eV, of which a film 500 nm thick on a mirror, with no reflection at its front, absorbs 4.2. With only the radiative loss of a perfect absorber with that gap, a film's efficiency would be 7.0%. That is as uncertain as the absorption near the edge.", "The shift exceeds the gap that it corrects, so the strength of the absorption near the edge is uncertain. Where that absorption is strong, the index is uncertain too, even at long wavelengths. In a magnet one shift for all transitions is crude, and those within an ion's own shell, which colour many such crystals, are missing. If p, d or f levels of Ir form a band edge, spin–orbit coupling mixes them, which can brighten a weak or forbidden transition, though not one that parity forbids, and can shrink the spread between polarisations.", "The remaining notes are on the crystal's structure and ground state.", "The magnetic order is undecided, since the lowest states are too close to rank with confidence.", "The gap depends on the order: in r²SCAN and on the same k-points, another state, with opposed spins and no net moment, has a gap that is 0.06 eV wider.", "Without a U, the gap in r²SCAN of a compound with moments on an open d shell can be several times too narrow."]}, "run_times": {"this_property": ["HSE06 single point with band energies (38 atoms, 20 k-points, bands at 7 k-points, spin-polarised): 90 s on 16 vCPUs (AMD EPYC).", "r²SCAN single point with independent-particle optics, 2 runs (38 atoms, 120 k-points, spin-polarised): 70 s (1 k-point for the optics, 76 empty bands) and 19 min (120 empty bands) on 16 vCPUs (AMD EPYC).", "Together these used 5.8 vCPU-hours."]}}